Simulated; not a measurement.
{"formula": "MnTe2", "space_group": "Pa-3", "property": "vacancy", "of": {"defect": "Mn vacancy", "charge": 0}, "method": {"name": "r²SCAN+rVV10 supercell, relaxed in a fixed cell", "program": "dft", "known_error": "In 25 pure metals the vacancy's energy was 0.3 eV from the measured one on average and up to 1.1 eV off; no alloy or metallic compound was checked, and of magnetic compounds only two oxides, whose O vacancies were 0.3 and 0.9 eV too high."}, "notes": ["The values leave out spin–orbit coupling.", "The remaining notes are on the crystal's structure and ground state.", "r²SCAN+rVV10 can give a metal moments that are too large, or that the real one lacks, and can choose the wrong order.", "r²SCAN's large moments on Mn made several metals' volumes over 5% too large in our tests."], "caution": "The crystal's structure or ground state is in some doubt; see the notes after the results.", "structure": {"cell": {"a": 6.898}, "sites": [["Mn", "4a", 0, 0, 0], ["Te", "8c", 0.3837, 0.3837, 0.3837]], "relaxed_in": "r²SCAN+rVV10", "starting_structure": "a measured one from the Crystallography Open Database"}, "values": {"formation_energy_with_its_atom_put_in_its_element_eV": null, "element_as": null, "change_of_net_moment_muB": null}, "ground_state": {"method": "r²SCAN+rVV10", "program": "dft", "energy_above_hull_meV_per_atom": 0, "magnetic_order": "antiferromagnetic"}, "notes_on_the_results": {"notes": ["Its energy isn't settled. It seems to shift the Fermi level of so small a supercell, which can make its energy far too high. In a supercell of 48 atoms that repeats every 11.9 Å, the calculation gave 1.45 eV for the vacancy, against antiferromagnetic δ-Mn (space group Im-3m, lower in r²SCAN+rVV10 than its usual form). The cell's net moment changed by 4.68 μB. A lone vacancy's energy in this crystal may be very different, so nothing here counts as a value. A learned potential (PET-OMat) gave DFT its first guess.", "The remaining notes are on the crystal's structure and ground state.", "In its magnetic order, a distortion strains the crystal by up to 0.3%, which is averaged out in the structure that is given.", "The ground state's bands, in r²SCAN+rVV10, touch or overlap only slightly, and that functional can close a real gap."]}, "run_times": {"this_property": ["The learned potential PET-OMat, relaxations of a supercell with a vacancy (47 atoms, 1 defect position): 31 s on 16 vCPUs (AMD EPYC).", "r²SCAN+rVV10 relaxation in a fixed cell, 2 runs (16 k-points, spin-polarised): 75 s (48 atoms, 4 steps) and 87 s (47 atoms, 5 steps) on 16 vCPUs (AMD EPYC).", "r²SCAN+rVV10 single point, 4 runs (spin-polarised): from 12 s (12 atoms, 64 k-points) to 3.4 min (47 atoms, 108 k-points) on 16 vCPUs (AMD EPYC), summing to 5.1 min.", "Together these used 2.2 vCPU-hours.", "Its runs, timed or not, include those on the perfect crystal, but not any shared ones behind its element's energy."]}}